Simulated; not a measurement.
{"material": "amorphous Nd₀.₇P₀.₃O₁.₈ on GaN", "family": "amorphous insulators on GaN and silicon carbide", "design": {"channel": "GaN", "host": "Nd", "guest": "P", "share": 0.3, "nitrogen": 0}, "what": "one periodic stack of amorphous Nd₀.₇P₀.₃O₁.₈ and GaN(0001), with two interfaces", "formula": "Ga120Nd25H18N120O74P11", "method": "Quenched from the melt with the learned potential PET-MAD, and partly relaxed in r²SCAN (our DFT code) with the channel's inner planes held. The barriers use this stack's line-up, HSE06 edges for the channel, and dielectric-dependent PBE0 edges for the vibrating glass. The channel is two mirrored halves, whose backs are capped with hydrogen and face each other across a gap.", "check_against_measurements": {"summary": "Barriers for holes were compared with 18 photoemission values from three groups, mostly of simple oxides on GaN. A change of insulator within one group's values was 0.63 eV off, against 1.03 eV for predicting no change, but among the metal oxides alone it was hardly better than predicting no change. Barriers for electrons failed the same check (1.6 eV off, no better than no change), and oxynitrides, the interface's own dipole and the other properties are unchecked.", "properties": {"barrier for holes": {"bar": "missed, with an error in a change of 0.63 eV, where 0.5 was allowed and predicting no change gives 1.03", "least_change_taken_as_resolved": "0.65 eV"}}, "failed": {"barrier for electrons": "an error in a change of 1.63 eV, against a bar of 0.50 and 1.60 for predicting no change"}}, "known_limit": "Against 12 measured cases on GaN and SiC, ten of this method's conduction edges were within about 0.8 eV, as often high as low. MgO's was about 3 eV too low, and that of an oxide of Al and Ti 1.5 eV too high. So a change in the barrier for electrons between insulators was no better than predicting none. Where our DFT code holds a lanthanide's 4f shell in the core, it uses pslibrary's PAW files with an added f projector. That projector was set by agreement with VASP, so a repeat in VASP isn't wholly independent.", "caveats": ["The learned potential treated Nd as La. DFT has Nd with its 4f shell in the core, so the edges leave out any 4f levels.", "By our own rule, a cell is partly crystallised if its cations' strongest Bragg peak is over half a perfect crystal's. Glassy ones have 0.15 to 0.4 of it, and some lie between.", "The hybrid's gaps of these glasses can miss those of real films by about 2 eV either way. Silica's is 9.9 eV against a measured 8.9 (Afanas'ev and Stesmans, 2000), and MgO's barriers on GaN are 2.3 eV for holes and 0.1 for electrons, against a measured 1.2 and 2.8 (Supardan and colleagues, 2019)."], "quench_ps": 13.8, "partly_crystallised": false, "strongest_bragg_peak_of_the_cations": 0.297, "barriers_ev": {"electrons": 3.026, "holes": 0.173}, "r2scan_gap_at_one_k_point_ev": 1.622, "largest_force_left_ev_angstrom": 0.35, "structure_from_learned_potential": {"lattice_angstrom": [[9.567, 5.524, 0.0], [-9.567, 5.524, 0.0], [0.0, 0.0, 46.757]], "sites_fractional": [["Ga", 0.99, 0.492, 0.5962], ["Ga", 0.1659, 0.8305, 0.6009], ["Ga", 0.0022, 0.0032, 0.5925], ["Ga", 0.1753, 0.3384, 0.5994], ["Ga", 0.3143, 0.6545, 0.5997], ["Ga", 0.3402, 0.1702, 0.601], ["Ga", 0.5061, 0.5088, 0.603], ["Ga", 0.6639, 0.8318, 0.5986], ["Ga", 0.5054, 0.0002, 0.5999], ["Ga", 0.6949, 0.3471, 0.6001], ["Ga", 0.8383, 0.6724, 0.5985], ["Ga", 0.8384, 0.1748, 0.6], ["N", 0.157, 0.665, 0.5842], ["N", 0.3379, 0.0018, 0.5885], ["N", 0.173, 0.169, 0.5863], ["N", 0.3391, 0.5005, 0.5858], ["N", 0.4921, 0.8269, 0.5877], ["N", 0.5121, 0.3387, 0.5904], ["N", 0.6698, 0.6711, 0.5862], ["N", 0.8334, 0.0024, 0.5862], ["N", 0.6693, 0.1677, 0.5865], ["N", 0.8359, 0.5119, 0.5819], ["N", 0.0058, 0.8397, 0.5854], ["N", 0.0066, 0.3311, 0.586], ["Ga", 0.1657, 0.6668, 0.5436], ["Ga", 0.3337, 0.9999, 0.5452], ["Ga", 0.1692, 0.1686, 0.5436], ["Ga", 0.3349, 0.5006, 0.5445], ["Ga", 0.498, 0.8318, 0.5448], ["Ga", 0.5028, 0.3354, 0.546], ["Ga", 0.6666, 0.6663, 0.5445], ["Ga", 0.8318, 0.0002, 0.5435], ["Ga", 0.6667, 0.1671, 0.5444], ["Ga", 0.8332, 0.5012, 0.5422], ["Ga", 0.0007, 0.8318, 0.5435], ["Ga", 0.0012, 0.3329, 0.5439], ["N", 0.0, 0.5, 0.5308], ["N", 0.1667, 0.8333, 0.5308], ["N", 0.0, 0.0, 0.5308], ["N", 0.1667, 0.3333, 0.5308], ["N", 0.3333, 0.6667, 0.5308], ["N", 0.3333, 0.1667, 0.5308], ["N", 0.5, 0.5, 0.5308], ["N", 0.6667, 0.8333, 0.5308], ["N", 0.5, 0.0, 0.5308], ["N", 0.6667, 0.3333, 0.5308], ["N", 0.8333, 0.6667, 0.5308], ["N", 0.8333, 0.1667, 0.5308], ["Ga", 0.0, 0.5, 0.489], ["Ga", 0.1667, 0.8333, 0.489], ["Ga", 0.0, 0.0, 0.489], ["Ga", 0.1667, 0.3333, 0.489], ["Ga", 0.3333, 0.6667, 0.489], ["Ga", 0.3333, 0.1667, 0.489], ["Ga", 0.5, 0.5, 0.489], ["Ga", 0.6667, 0.8333, 0.489], ["Ga", 0.5, 0.0, 0.489], ["Ga", 0.6667, 0.3333, 0.489], ["Ga", 0.8333, 0.6667, 0.489], ["Ga", 0.8333, 0.1667, 0.489], ["N", 0.1667, 0.6667, 0.4753], ["N", 0.3333, 1.0, 0.4753], ["N", 0.1667, 0.1667, 0.4753], ["N", 0.3333, 0.5, 0.4753], ["N", 0.5, 0.8333, 0.4753], ["N", 0.5, 0.3333, 0.4753], ["N", 0.6667, 0.6667, 0.4753], ["N", 0.8333, 1.0, 0.4753], ["N", 0.6667, 0.1667, 0.4753], ["N", 0.8333, 0.5, 0.4753], ["N", 0.0, 0.8333, 0.4753], ["N", 1.0, 0.3333, 0.4753], ["Ga", 0.1667, 0.6667, 0.4334], ["Ga", 0.3333, 1.0, 0.4334], ["Ga", 0.1667, 0.1667, 0.4334], ["Ga", 0.3333, 0.5, 0.4334], ["Ga", 0.5, 0.8333, 0.4334], ["Ga", 0.5, 0.3333, 0.4334], ["Ga", 0.6667, 0.6667, 0.4334], ["Ga", 0.8333, 1.0, 0.4334], ["Ga", 0.6667, 0.1667, 0.4334], ["Ga", 0.8333, 0.5, 0.4334], ["Ga", 0.0, 0.8333, 0.4334], ["Ga", 1.0, 0.3333, 0.4334], ["N", 0.0, 0.5, 0.4197], ["N", 0.1667, 0.8333, 0.4197], ["N", 0.0, 0.0, 0.4197], ["N", 0.1667, 0.3333, 0.4197], ["N", 0.3333, 0.6667, 0.4197], ["N", 0.3333, 0.1667, 0.4197], ["N", 0.5, 0.5, 0.4197], ["N", 0.6667, 0.8333, 0.4197], ["N", 0.5, 0.0, 0.4197], ["N", 0.6667, 0.3333, 0.4197], ["N", 0.8333, 0.6667, 0.4197], ["N", 0.8333, 0.1667, 0.4197], ["Ga", 0.0, 0.5, 0.3779], ["Ga", 0.1667, 0.8333, 0.3779], ["Ga", 0.0, 0.0, 0.3779], ["Ga", 0.1667, 0.3333, 0.3779], ["Ga", 0.3333, 0.6667, 0.3779], ["Ga", 0.3333, 0.1667, 0.3779], ["Ga", 0.5, 0.5, 0.3779], ["Ga", 0.6667, 0.8333, 0.3779], ["Ga", 0.5, 0.0, 0.3779], ["Ga", 0.6667, 0.3333, 0.3779], ["Ga", 0.8333, 0.6667, 0.3779], ["Ga", 0.8333, 0.1667, 0.3779], ["N", 0.1667, 0.6667, 0.3642], ["N", 0.3333, 1.0, 0.3642], ["N", 0.1667, 0.1667, 0.3642], ["N", 0.3333, 0.5, 0.3642], ["N", 0.5, 0.8333, 0.3642], ["N", 0.5, 0.3333, 0.3642], ["N", 0.6667, 0.6667, 0.3642], ["N", 0.8333, 1.0, 0.3642], ["N", 0.6667, 0.1667, 0.3642], ["N", 0.8333, 0.5, 0.3642], ["N", 0.0, 0.8333, 0.3642], ["N", 1.0, 0.3333, 0.3642], ["H", 0.3333, 1.0, 0.3424], ["H", 0.1667, 0.1667, 0.3424], ["H", 0.3333, 0.5, 0.3424], ["H", 0.5, 0.8333, 0.3424], ["H", 0.6667, 0.6667, 0.3424], ["H", 0.6667, 0.1667, 0.3424], ["H", 0.8333, 0.5, 0.3424], ["H", 0.0, 0.8333, 0.3424], ["H", 1.0, 0.3333, 0.3424], ["Ga", 0.0009, 0.4948, 0.0017], ["Ga", 0.1662, 0.8278, 0.0025], ["Ga", 0.9973, 0.996, 0.0016], ["Ga", 0.1737, 0.3324, 0.9999], ["Ga", 0.3318, 0.6638, 0.9991], ["Ga", 0.331, 0.1582, 0.0024], ["Ga", 0.5001, 0.4985, 0.0004], ["Ga", 0.6666, 0.8303, 0.0015], ["Ga", 0.4988, 0.9979, 0.0013], ["Ga", 0.6746, 0.337, 0.9988], ["Ga", 0.8328, 0.6663, 0.9998], ["Ga", 0.8349, 0.1619, 0.0014], ["N", 0.1649, 0.6612, 0.0143], ["N", 0.3337, 0.995, 0.0159], ["N", 0.1659, 0.1631, 0.0137], ["N", 0.3346, 0.498, 0.014], ["N", 0.5005, 0.8325, 0.0133], ["N", 0.5022, 0.3294, 0.0118], ["N", 0.6633, 0.6633, 0.0142], ["N", 0.8322, 0.9956, 0.0154], ["N", 0.6683, 0.1669, 0.0124], ["N", 0.8359, 0.5002, 0.0139], ["N", 0.0013, 0.8323, 0.0139], ["N", 0.0042, 0.3273, 0.0136], ["Ga", 0.1668, 0.6658, 0.056], ["Ga", 0.3335, 0.9992, 0.0568], ["Ga", 0.1662, 0.1665, 0.0559], ["Ga", 0.3335, 0.5001, 0.0556], ["Ga", 0.4998, 0.8329, 0.0555], ["Ga", 0.5011, 0.3334, 0.0552], ["Ga", 0.6662, 0.6663, 0.0558], ["Ga", 0.833, 0.9992, 0.0565], ["Ga", 0.6668, 0.167, 0.0554], ["Ga", 0.8337, 0.5003, 0.0557], ["Ga", 0.9999, 0.833, 0.0559], ["Ga", 0.0011, 0.3325, 0.0558], ["N", 0.0, 0.5, 0.0692], ["N", 0.1667, 0.8333, 0.0692], ["N", 0.0, 0.0, 0.0692], ["N", 0.1667, 0.3333, 0.0692], ["N", 0.3333, 0.6667, 0.0692], ["N", 0.3333, 0.1667, 0.0692], ["N", 0.5, 0.5, 0.0692], ["N", 0.6667, 0.8333, 0.0692], ["N", 0.5, 0.0, 0.0692], ["N", 0.6667, 0.3333, 0.0692], ["N", 0.8333, 0.6667, 0.0692], ["N", 0.8333, 0.1667, 0.0692], ["Ga", 0.0, 0.5, 0.1111], ["Ga", 0.1667, 0.8333, 0.1111], ["Ga", 0.0, 0.0, 0.1111], ["Ga", 0.1667, 0.3333, 0.1111], ["Ga", 0.3333, 0.6667, 0.1111], ["Ga", 0.3333, 0.1667, 0.1111], ["Ga", 0.5, 0.5, 0.1111], ["Ga", 0.6667, 0.8333, 0.1111], ["Ga", 0.5, 0.0, 0.1111], ["Ga", 0.6667, 0.3333, 0.1111], ["Ga", 0.8333, 0.6667, 0.1111], ["Ga", 0.8333, 0.1667, 0.1111], ["N", 0.1667, 0.6667, 0.1248], ["N", 0.3333, 1.0, 0.1248], ["N", 0.1667, 0.1667, 0.1248], ["N", 0.3333, 0.5, 0.1248], ["N", 0.5, 0.8333, 0.1248], ["N", 0.5, 0.3333, 0.1248], ["N", 0.6667, 0.6667, 0.1248], ["N", 0.8333, 1.0, 0.1248], ["N", 0.6667, 0.1667, 0.1248], ["N", 0.8333, 0.5, 0.1248], ["N", 0.0, 0.8333, 0.1248], ["N", 1.0, 0.3333, 0.1248], ["Ga", 0.1667, 0.6667, 0.1666], ["Ga", 0.3333, 1.0, 0.1666], ["Ga", 0.1667, 0.1667, 0.1666], ["Ga", 0.3333, 0.5, 0.1666], ["Ga", 0.5, 0.8333, 0.1666], ["Ga", 0.5, 0.3333, 0.1666], ["Ga", 0.6667, 0.6667, 0.1666], ["Ga", 0.8333, 1.0, 0.1666], ["Ga", 0.6667, 0.1667, 0.1666], ["Ga", 0.8333, 0.5, 0.1666], ["Ga", 0.0, 0.8333, 0.1666], ["Ga", 1.0, 0.3333, 0.1666], ["N", 0.0, 0.5, 0.1803], ["N", 0.1667, 0.8333, 0.1803], ["N", 0.0, 0.0, 0.1803], ["N", 0.1667, 0.3333, 0.1803], ["N", 0.3333, 0.6667, 0.1803], ["N", 0.3333, 0.1667, 0.1803], ["N", 0.5, 0.5, 0.1803], ["N", 0.6667, 0.8333, 0.1803], ["N", 0.5, 0.0, 0.1803], ["N", 0.6667, 0.3333, 0.1803], ["N", 0.8333, 0.6667, 0.1803], ["N", 0.8333, 0.1667, 0.1803], ["Ga", 0.0, 0.5, 0.2222], ["Ga", 0.1667, 0.8333, 0.2222], ["Ga", 0.0, 0.0, 0.2222], ["Ga", 0.1667, 0.3333, 0.2222], ["Ga", 0.3333, 0.6667, 0.2222], ["Ga", 0.3333, 0.1667, 0.2222], ["Ga", 0.5, 0.5, 0.2222], ["Ga", 0.6667, 0.8333, 0.2222], ["Ga", 0.5, 0.0, 0.2222], ["Ga", 0.6667, 0.3333, 0.2222], ["Ga", 0.8333, 0.6667, 0.2222], ["Ga", 0.8333, 0.1667, 0.2222], ["N", 0.1667, 0.6667, 0.2359], ["N", 0.3333, 1.0, 0.2359], ["N", 0.1667, 0.1667, 0.2359], ["N", 0.3333, 0.5, 0.2359], ["N", 0.5, 0.8333, 0.2359], ["N", 0.5, 0.3333, 0.2359], ["N", 0.6667, 0.6667, 0.2359], ["N", 0.8333, 1.0, 0.2359], ["N", 0.6667, 0.1667, 0.2359], ["N", 0.8333, 0.5, 0.2359], ["N", 0.0, 0.8333, 0.2359], ["N", 1.0, 0.3333, 0.2359], ["H", 0.3333, 1.0, 0.2577], ["H", 0.1667, 0.1667, 0.2577], ["H", 0.3333, 0.5, 0.2577], ["H", 0.5, 0.8333, 0.2577], ["H", 0.6667, 0.6667, 0.2577], ["H", 0.6667, 0.1667, 0.2577], ["H", 0.8333, 0.5, 0.2577], ["H", 0.0, 0.8333, 0.2577], ["H", 1.0, 0.3333, 0.2577], ["O", 0.6607, 0.7807, 0.816], ["P", 0.0203, 0.8217, 0.7209], ["P", 0.8253, 0.9942, 0.9497], ["P", 0.3164, 0.9792, 0.9515], ["Nd", 0.2811, 0.936, 0.6781], ["Nd", 0.3605, 0.0916, 0.7565], ["O", 0.9111, 0.5481, 0.9248], ["Nd", 0.4472, 0.4918, 0.7443], ["O", 0.1953, 0.8411, 0.9627], ["O", 0.6864, 0.9457, 0.7606], ["O", 0.4664, 0.0514, 0.7099], ["Nd", 0.7126, 0.6653, 0.6726], ["P", 0.8622, 0.2668, 0.8431], ["O", 0.9624, 0.9995, 0.9614], ["O", 0.2907, 0.8518, 0.763], ["O", 0.3115, 0.3108, 0.6839], ["O", 0.1594, 0.9968, 0.8668], ["O", 0.8862, 0.1465, 0.8334], ["O", 0.531, 0.6419, 0.7039], ["O", 0.8125, 0.6773, 0.9628], ["Nd", 0.6468, 0.2901, 0.7065], ["O", 0.2965, 0.0996, 0.9638], ["O", 0.2721, 0.7441, 0.8236], ["O", 0.0755, 0.4448, 0.6875], ["O", 0.8236, 0.258, 0.7258], ["O", 0.0894, 0.095, 0.6679], ["O", 0.1631, 0.813, 0.6393], ["O", 0.0188, 0.7555, 0.8477], ["O", 0.3167, 0.0787, 0.8074], ["O", 0.7047, 0.0067, 0.6831], ["Nd", 0.3246, 0.5454, 0.6702], ["O", 0.8899, 0.8298, 0.7126], ["O", 0.5551, 0.0097, 0.6411], ["Nd", 0.0999, 0.441, 0.9034], ["O", 0.8414, 0.3019, 0.9209], ["O", 0.8507, 0.3885, 0.6266], ["Nd", 0.1075, 0.7796, 0.798], ["O", 0.4298, 0.5877, 0.8008], ["O", 0.1122, 0.248, 0.8958], ["O", 0.368, 0.2883, 0.9236], ["O", 0.7438, 0.2094, 0.8651], ["O", 0.7174, 0.3608, 0.9584], ["O", 0.9735, 0.8241, 0.8973], ["Nd", 0.9711, 0.2186, 0.6968], ["O", 0.8127, 0.3148, 0.8165], ["P", 0.1214, 0.2537, 0.7588], ["P", 0.582, 0.6242, 0.8076], ["O", 0.3841, 0.6705, 0.7487], ["O", 0.2491, 0.239, 0.7645], ["P", 0.6864, 0.0017, 0.6509], ["O", 0.0554, 0.7362, 0.6996], ["O", 0.9934, 0.1263, 0.7451], ["O", 0.6906, 0.8603, 0.9607], ["O", 0.5228, 0.3299, 0.7382], ["O", 0.3424, 0.4926, 0.9189], ["O", 0.1669, 0.3762, 0.7374], ["Nd", 0.4591, 0.7524, 0.9231], ["O", 0.5385, 0.9736, 0.8345], ["O", 0.8224, 0.1289, 0.6395], ["Nd", 0.7605, 0.6456, 0.9183], ["O", 0.9982, 0.392, 0.8546], ["P", 0.3534, 0.3963, 0.9414], ["Nd", 0.9885, 0.574, 0.6598], ["O", 0.3295, 0.6596, 0.9614], ["Nd", 0.8021, 0.1877, 0.7725], ["Nd", 0.1882, 0.5026, 0.819], ["P", 0.0083, 0.8647, 0.8657], ["Nd", 0.5862, 0.203, 0.9057], ["Nd", 0.455, 0.4507, 0.8743], ["O", 0.8228, 0.122, 0.962], ["O", 0.2177, 0.3239, 0.9599], ["Nd", 0.5486, 0.1989, 0.8254], ["O", 0.6736, 0.8638, 0.6392], ["O", 0.5117, 0.5521, 0.6408], ["Nd", 0.5205, 0.8625, 0.7195], ["O", 0.268, 0.6669, 0.8891], ["O", 0.7692, 0.4993, 0.6847], ["O", 0.5948, 0.6993, 0.8889], ["O", 0.5698, 0.1135, 0.7785], ["O", 0.3221, 0.7532, 0.692], ["O", 0.8558, 0.6728, 0.6367], ["O", 0.8333, 0.9889, 0.9176], ["Nd", 0.7002, 0.9366, 0.8643], ["O", 0.5883, 0.5235, 0.8287], ["O", 0.9155, 0.9184, 0.8535], ["P", 0.8605, 0.4158, 0.9421], ["Nd", 0.1421, 0.133, 0.8256], ["O", 0.4626, 0.0022, 0.9609], ["Nd", 0.1251, 0.0843, 0.9159], ["P", 0.2285, 0.2177, 0.6588], ["O", 0.5364, 0.953, 0.8945], ["Nd", 0.4718, 0.8511, 0.7927], ["O", 0.0793, 0.5595, 0.7818], ["O", 0.0192, 0.9437, 0.7936], ["O", 0.2166, 0.579, 0.6329], ["O", 0.9885, 0.746, 0.7499], ["O", 0.2697, 0.3605, 0.8399], ["O", 0.6284, 0.4289, 0.8946], ["Nd", 0.1597, 0.6129, 0.7371], ["O", 0.0716, 0.2816, 0.7874], ["O", 0.313, 0.9893, 0.9193], ["O", 0.1991, 0.315, 0.6388], ["O", 0.4486, 0.1536, 0.8678], ["Nd", 0.8359, 0.8582, 0.7672], ["O", 0.1539, 0.9659, 0.7213], ["O", 0.6452, 0.6163, 0.778], ["Nd", 0.3282, 0.8842, 0.8671], ["O", 0.3166, 0.164, 0.6419], ["O", 0.9798, 0.4415, 0.9632], ["O", 0.4852, 0.485, 0.9599]]}, "structure_after_r2scan": {"lattice_angstrom": [[9.567, 5.524, 0.0], [-9.567, 5.524, 0.0], [0.0, 0.0, 46.757]], "sites_fractional": [["Ga", 0.9908, 0.495, 0.5972], ["Ga", 0.165, 0.8305, 0.6027], ["Ga", 0.0028, 0.0048, 0.5964], ["Ga", 0.175, 0.3407, 0.5985], ["Ga", 0.3184, 0.6589, 0.6007], ["Ga", 0.3381, 0.171, 0.6024], ["Ga", 0.5047, 0.5093, 0.6045], ["Ga", 0.6654, 0.8333, 0.5995], ["Ga", 0.5067, 0.0018, 0.6009], ["Ga", 0.6966, 0.3496, 0.601], ["Ga", 0.8378, 0.6733, 0.5998], ["Ga", 0.8389, 0.1748, 0.6003], ["N", 0.1582, 0.6665, 0.5849], ["N", 0.3381, 0.003, 0.5894], ["N", 0.1725, 0.1694, 0.5864], ["N", 0.3403, 0.5035, 0.5858], ["N", 0.495, 0.8303, 0.5876], ["N", 0.5111, 0.3389, 0.5911], ["N", 0.6688, 0.6714, 0.5868], ["N", 0.8348, 0.0034, 0.5865], ["N", 0.6704, 0.17, 0.5869], ["N", 0.8361, 0.5136, 0.5822], ["N", 0.006, 0.8416, 0.5864], ["N", 0.0055, 0.3332, 0.5859], ["Ga", 0.1656, 0.667, 0.5443], ["Ga", 0.3336, 0.0001, 0.546], ["Ga", 0.1682, 0.1674, 0.5442], ["Ga", 0.3356, 0.5014, 0.5448], ["Ga", 0.4984, 0.8322, 0.5452], ["Ga", 0.5026, 0.3355, 0.5467], ["Ga", 0.6666, 0.6663, 0.5452], ["Ga", 0.8329, 0.0001, 0.5443], ["Ga", 0.6667, 0.1674, 0.5449], ["Ga", 0.8332, 0.5016, 0.5426], ["Ga", 0.0008, 0.8328, 0.5446], ["Ga", 0.0009, 0.3333, 0.5441], ["N", 0.0, 0.5, 0.5308], ["N", 0.1667, 0.8333, 0.5308], ["N", 0.0, 0.0, 0.5308], ["N", 0.1667, 0.3333, 0.5308], ["N", 0.3333, 0.6667, 0.5308], ["N", 0.3333, 0.1667, 0.5308], ["N", 0.5, 0.5, 0.5308], ["N", 0.6667, 0.8333, 0.5308], ["N", 0.5, 0.0, 0.5308], ["N", 0.6667, 0.3333, 0.5308], ["N", 0.8333, 0.6667, 0.5308], ["N", 0.8333, 0.1667, 0.5308], ["Ga", 0.0, 0.5, 0.489], ["Ga", 0.1667, 0.8333, 0.489], ["Ga", 0.0, 0.0, 0.489], ["Ga", 0.1667, 0.3333, 0.489], ["Ga", 0.3333, 0.6667, 0.489], ["Ga", 0.3333, 0.1667, 0.489], ["Ga", 0.5, 0.5, 0.489], ["Ga", 0.6667, 0.8333, 0.489], ["Ga", 0.5, 0.0, 0.489], ["Ga", 0.6667, 0.3333, 0.489], ["Ga", 0.8333, 0.6667, 0.489], ["Ga", 0.8333, 0.1667, 0.489], ["N", 0.1667, 0.6667, 0.4753], ["N", 0.3333, 1.0, 0.4753], ["N", 0.1667, 0.1667, 0.4753], ["N", 0.3333, 0.5, 0.4753], ["N", 0.5, 0.8333, 0.4753], ["N", 0.5, 0.3333, 0.4753], ["N", 0.6667, 0.6667, 0.4753], ["N", 0.8333, 1.0, 0.4753], ["N", 0.6667, 0.1667, 0.4753], ["N", 0.8333, 0.5, 0.4753], ["N", 0.0, 0.8333, 0.4753], ["N", 1.0, 0.3333, 0.4753], ["Ga", 0.1667, 0.6667, 0.4334], ["Ga", 0.3333, 1.0, 0.4334], ["Ga", 0.1667, 0.1667, 0.4334], ["Ga", 0.3333, 0.5, 0.4334], ["Ga", 0.5, 0.8333, 0.4334], ["Ga", 0.5, 0.3333, 0.4334], ["Ga", 0.6667, 0.6667, 0.4334], ["Ga", 0.8333, 1.0, 0.4334], ["Ga", 0.6667, 0.1667, 0.4334], ["Ga", 0.8333, 0.5, 0.4334], ["Ga", 0.0, 0.8333, 0.4334], ["Ga", 1.0, 0.3333, 0.4334], ["N", 0.0, 0.5, 0.4197], ["N", 0.1667, 0.8333, 0.4197], ["N", 0.0, 0.0, 0.4197], ["N", 0.1667, 0.3333, 0.4197], ["N", 0.3333, 0.6667, 0.4197], ["N", 0.3333, 0.1667, 0.4197], ["N", 0.5, 0.5, 0.4197], ["N", 0.6667, 0.8333, 0.4197], ["N", 0.5, 0.0, 0.4197], ["N", 0.6667, 0.3333, 0.4197], ["N", 0.8333, 0.6667, 0.4197], ["N", 0.8333, 0.1667, 0.4197], ["Ga", 0.0, 0.5, 0.3779], ["Ga", 0.1667, 0.8333, 0.3779], ["Ga", 0.0, 0.0, 0.3779], ["Ga", 0.1667, 0.3333, 0.3779], ["Ga", 0.3333, 0.6667, 0.3779], ["Ga", 0.3333, 0.1667, 0.3779], ["Ga", 0.5, 0.5, 0.3779], ["Ga", 0.6667, 0.8333, 0.3779], ["Ga", 0.5, 0.0, 0.3779], ["Ga", 0.6667, 0.3333, 0.3779], ["Ga", 0.8333, 0.6667, 0.3779], ["Ga", 0.8333, 0.1667, 0.3779], ["N", 0.1667, 0.6667, 0.3642], ["N", 0.3333, 1.0, 0.3642], ["N", 0.1667, 0.1667, 0.3642], ["N", 0.3333, 0.5, 0.3642], ["N", 0.5, 0.8333, 0.3642], ["N", 0.5, 0.3333, 0.3642], ["N", 0.6667, 0.6667, 0.3642], ["N", 0.8333, 1.0, 0.3642], ["N", 0.6667, 0.1667, 0.3642], ["N", 0.8333, 0.5, 0.3642], ["N", 0.0, 0.8333, 0.3642], ["N", 1.0, 0.3333, 0.3642], ["H", 0.3333, 1.0, 0.3424], ["H", 0.1667, 0.1667, 0.3424], ["H", 0.3333, 0.5, 0.3424], ["H", 0.5, 0.8333, 0.3424], ["H", 0.6667, 0.6667, 0.3424], ["H", 0.6667, 0.1667, 0.3424], ["H", 0.8333, 0.5, 0.3424], ["H", 0.0, 0.8333, 0.3424], ["H", 1.0, 0.3333, 0.3424], ["Ga", 0.9979, 0.4945, 0.0006], ["Ga", 0.1646, 0.8285, 0.0012], ["Ga", 0.9949, 0.9962, 0.0008], ["Ga", 0.172, 0.333, 0.9996], ["Ga", 0.3306, 0.6651, 0.9987], ["Ga", 0.3287, 0.159, 0.0017], ["Ga", 0.4976, 0.4991, 0.9994], ["Ga", 0.6637, 0.8304, 0.0009], ["Ga", 0.4966, 0.9986, 0.0005], ["Ga", 0.6714, 0.3372, 0.9983], ["Ga", 0.8286, 0.6666, 0.9972], ["Ga", 0.8331, 0.1623, 0.0004], ["N", 0.1619, 0.6615, 0.0138], ["N", 0.3315, 0.9955, 0.0155], ["N", 0.1637, 0.1629, 0.0136], ["N", 0.3328, 0.4986, 0.014], ["N", 0.4992, 0.8344, 0.0135], ["N", 0.4998, 0.3301, 0.0118], ["N", 0.661, 0.6636, 0.0138], ["N", 0.8304, 0.9961, 0.0151], ["N", 0.6669, 0.1675, 0.0122], ["N", 0.8337, 0.5015, 0.0132], ["N", 0.9984, 0.8316, 0.013], ["N", 0.0022, 0.3279, 0.0132], ["Ga", 0.1663, 0.6659, 0.0553], ["Ga", 0.3331, 0.9991, 0.0563], ["Ga", 0.1658, 0.1664, 0.0555], ["Ga", 0.3335, 0.5002, 0.0553], ["Ga", 0.4998, 0.8333, 0.0552], ["Ga", 0.5007, 0.3335, 0.0548], ["Ga", 0.666, 0.6662, 0.0552], ["Ga", 0.8328, 0.9993, 0.056], ["Ga", 0.6666, 0.167, 0.0549], ["Ga", 0.8335, 0.501, 0.0549], ["Ga", 0.9993, 0.8325, 0.055], ["Ga", 0.0009, 0.3326, 0.0553], ["N", 0.0, 0.5, 0.0692], ["N", 0.1667, 0.8333, 0.0692], ["N", 0.0, 0.0, 0.0692], ["N", 0.1667, 0.3333, 0.0692], ["N", 0.3333, 0.6667, 0.0692], ["N", 0.3333, 0.1667, 0.0692], ["N", 0.5, 0.5, 0.0692], ["N", 0.6667, 0.8333, 0.0692], ["N", 0.5, 0.0, 0.0692], ["N", 0.6667, 0.3333, 0.0692], ["N", 0.8333, 0.6667, 0.0692], ["N", 0.8333, 0.1667, 0.0692], ["Ga", 0.0, 0.5, 0.1111], ["Ga", 0.1667, 0.8333, 0.1111], ["Ga", 0.0, 0.0, 0.1111], ["Ga", 0.1667, 0.3333, 0.1111], ["Ga", 0.3333, 0.6667, 0.1111], ["Ga", 0.3333, 0.1667, 0.1111], ["Ga", 0.5, 0.5, 0.1111], ["Ga", 0.6667, 0.8333, 0.1111], ["Ga", 0.5, 0.0, 0.1111], ["Ga", 0.6667, 0.3333, 0.1111], ["Ga", 0.8333, 0.6667, 0.1111], ["Ga", 0.8333, 0.1667, 0.1111], ["N", 0.1667, 0.6667, 0.1248], ["N", 0.3333, 1.0, 0.1248], ["N", 0.1667, 0.1667, 0.1248], ["N", 0.3333, 0.5, 0.1248], ["N", 0.5, 0.8333, 0.1248], ["N", 0.5, 0.3333, 0.1248], ["N", 0.6667, 0.6667, 0.1248], ["N", 0.8333, 1.0, 0.1248], ["N", 0.6667, 0.1667, 0.1248], ["N", 0.8333, 0.5, 0.1248], ["N", 0.0, 0.8333, 0.1248], ["N", 1.0, 0.3333, 0.1248], ["Ga", 0.1667, 0.6667, 0.1666], ["Ga", 0.3333, 1.0, 0.1666], ["Ga", 0.1667, 0.1667, 0.1666], ["Ga", 0.3333, 0.5, 0.1666], ["Ga", 0.5, 0.8333, 0.1666], ["Ga", 0.5, 0.3333, 0.1666], ["Ga", 0.6667, 0.6667, 0.1666], ["Ga", 0.8333, 1.0, 0.1666], ["Ga", 0.6667, 0.1667, 0.1666], ["Ga", 0.8333, 0.5, 0.1666], ["Ga", 0.0, 0.8333, 0.1666], ["Ga", 1.0, 0.3333, 0.1666], ["N", 0.0, 0.5, 0.1803], ["N", 0.1667, 0.8333, 0.1803], ["N", 0.0, 0.0, 0.1803], ["N", 0.1667, 0.3333, 0.1803], ["N", 0.3333, 0.6667, 0.1803], ["N", 0.3333, 0.1667, 0.1803], ["N", 0.5, 0.5, 0.1803], ["N", 0.6667, 0.8333, 0.1803], ["N", 0.5, 0.0, 0.1803], ["N", 0.6667, 0.3333, 0.1803], ["N", 0.8333, 0.6667, 0.1803], ["N", 0.8333, 0.1667, 0.1803], ["Ga", 0.0, 0.5, 0.2222], ["Ga", 0.1667, 0.8333, 0.2222], ["Ga", 0.0, 0.0, 0.2222], ["Ga", 0.1667, 0.3333, 0.2222], ["Ga", 0.3333, 0.6667, 0.2222], ["Ga", 0.3333, 0.1667, 0.2222], ["Ga", 0.5, 0.5, 0.2222], ["Ga", 0.6667, 0.8333, 0.2222], ["Ga", 0.5, 0.0, 0.2222], ["Ga", 0.6667, 0.3333, 0.2222], ["Ga", 0.8333, 0.6667, 0.2222], ["Ga", 0.8333, 0.1667, 0.2222], ["N", 0.1667, 0.6667, 0.2359], ["N", 0.3333, 1.0, 0.2359], ["N", 0.1667, 0.1667, 0.2359], ["N", 0.3333, 0.5, 0.2359], ["N", 0.5, 0.8333, 0.2359], ["N", 0.5, 0.3333, 0.2359], ["N", 0.6667, 0.6667, 0.2359], ["N", 0.8333, 1.0, 0.2359], ["N", 0.6667, 0.1667, 0.2359], ["N", 0.8333, 0.5, 0.2359], ["N", 0.0, 0.8333, 0.2359], ["N", 1.0, 0.3333, 0.2359], ["H", 0.3333, 1.0, 0.2577], ["H", 0.1667, 0.1667, 0.2577], ["H", 0.3333, 0.5, 0.2577], ["H", 0.5, 0.8333, 0.2577], ["H", 0.6667, 0.6667, 0.2577], ["H", 0.6667, 0.1667, 0.2577], ["H", 0.8333, 0.5, 0.2577], ["H", 0.0, 0.8333, 0.2577], ["H", 1.0, 0.3333, 0.2577], ["O", 0.6406, 0.7818, 0.8166], ["P", 0.022, 0.8242, 0.7217], ["P", 0.8193, 0.9922, 0.949], ["P", 0.3162, 0.986, 0.9504], ["Nd", 0.283, 0.9231, 0.6809], ["Nd", 0.3646, 0.0959, 0.756], ["O", 0.9079, 0.5493, 0.925], ["Nd", 0.4452, 0.4987, 0.7473], ["O", 0.1937, 0.848, 0.9615], ["O", 0.69, 0.9415, 0.7601], ["O", 0.4747, 0.056, 0.7097], ["Nd", 0.7035, 0.6521, 0.6742], ["P", 0.861, 0.2657, 0.8451], ["O", 0.9572, 0.9984, 0.961], ["O", 0.2906, 0.8568, 0.7622], ["O", 0.2385, 0.2788, 0.6855], ["O", 0.1196, 0.0403, 0.8679], ["O", 0.8851, 0.1408, 0.8417], ["O", 0.5239, 0.6335, 0.7047], ["O", 0.7986, 0.6779, 0.9607], ["Nd", 0.6521, 0.2923, 0.7114], ["O", 0.2949, 0.1055, 0.9631], ["O", 0.2808, 0.7493, 0.8237], ["O", 0.0771, 0.4507, 0.6879], ["O", 0.8305, 0.2622, 0.7275], ["O", 0.0481, 0.0848, 0.6566], ["O", 0.1561, 0.8119, 0.641], ["O", 0.0802, 0.811, 0.8504], ["O", 0.3182, 0.0715, 0.8056], ["O", 0.7097, 0.0079, 0.6836], ["Nd", 0.3171, 0.5407, 0.6722], ["O", 0.8872, 0.8218, 0.7124], ["O", 0.5532, 0.0038, 0.6417], ["Nd", 0.0905, 0.4546, 0.9047], ["O", 0.8258, 0.3008, 0.92], ["O", 0.8566, 0.3983, 0.6276], ["Nd", 0.1231, 0.8, 0.7991], ["O", 0.4188, 0.5784, 0.799], ["O", 0.0873, 0.2591, 0.9027], ["O", 0.359, 0.293, 0.9219], ["O", 0.735, 0.2278, 0.8644], ["O", 0.7075, 0.3603, 0.9583], ["O", 0.0046, 0.84, 0.9002], ["Nd", 0.9794, 0.2264, 0.6989], ["O", 0.8174, 0.2969, 0.8153], ["P", 0.1248, 0.2608, 0.7607], ["P", 0.5715, 0.6253, 0.8084], ["O", 0.3938, 0.6848, 0.7497], ["O", 0.2508, 0.2424, 0.7669], ["P", 0.6888, 0.0024, 0.6514], ["O", 0.0591, 0.7304, 0.7027], ["O", 0.999, 0.1354, 0.7457], ["O", 0.6825, 0.8625, 0.9606], ["O", 0.5167, 0.3335, 0.7391], ["O", 0.333, 0.4973, 0.9193], ["O", 0.176, 0.3888, 0.7404], ["Nd", 0.4555, 0.752, 0.9217], ["O", 0.5451, 0.9775, 0.8338], ["O", 0.8185, 0.1331, 0.6395], ["Nd", 0.7744, 0.6591, 0.9142], ["O", 0.9945, 0.3992, 0.8553], ["P", 0.3453, 0.399, 0.9408], ["Nd", 0.9839, 0.5752, 0.662], ["O", 0.3288, 0.6682, 0.9613], ["Nd", 0.8033, 0.1762, 0.7722], ["Nd", 0.1846, 0.5083, 0.821], ["P", 0.0126, 0.8796, 0.8682], ["Nd", 0.5796, 0.2082, 0.9035], ["Nd", 0.4537, 0.4596, 0.876], ["O", 0.8202, 0.1223, 0.9612], ["O", 0.2129, 0.322, 0.9603], ["Nd", 0.5579, 0.1868, 0.825], ["O", 0.6794, 0.8655, 0.6398], ["O", 0.5084, 0.5457, 0.6426], ["Nd", 0.5289, 0.8641, 0.7192], ["O", 0.2714, 0.6727, 0.8887], ["O", 0.7656, 0.4922, 0.6855], ["O", 0.5921, 0.6963, 0.8911], ["O", 0.5712, 0.1123, 0.7762], ["O", 0.3265, 0.7514, 0.693], ["O", 0.85, 0.6705, 0.6379], ["O", 0.827, 0.9807, 0.9171], ["Nd", 0.698, 0.9279, 0.8647], ["O", 0.5805, 0.5316, 0.8307], ["O", 0.87, 0.8505, 0.8581], ["P", 0.8484, 0.413, 0.9415], ["Nd", 0.1697, 0.1509, 0.8232], ["O", 0.4609, 0.008, 0.9607], ["Nd", 0.1185, 0.0968, 0.9177], ["P", 0.1961, 0.2075, 0.6561], ["O", 0.5395, 0.9525, 0.8942], ["Nd", 0.4703, 0.8519, 0.7918], ["O", 0.0841, 0.5738, 0.7835], ["O", 0.0101, 0.9458, 0.7975], ["O", 0.2332, 0.5977, 0.6347], ["O", 0.9958, 0.7645, 0.7522], ["O", 0.269, 0.3708, 0.842], ["O", 0.6294, 0.4366, 0.8954], ["Nd", 0.1696, 0.6249, 0.7397], ["O", 0.0698, 0.2827, 0.7894], ["O", 0.319, 0.0002, 0.9183], ["O", 0.2018, 0.3281, 0.6373], ["O", 0.4384, 0.1477, 0.8655], ["Nd", 0.835, 0.8514, 0.7688], ["O", 0.155, 0.9696, 0.7192], ["O", 0.6438, 0.6211, 0.7794], ["Nd", 0.3362, 0.8855, 0.8663], ["O", 0.3016, 0.1646, 0.6433], ["O", 0.9678, 0.4346, 0.9626], ["O", 0.4765, 0.4835, 0.9596]]}, "definitions": "The barrier for holes is the channel's valence edge less the insulator's, and that for electrons is the insulator's conduction edge less the channel's. By our own rule, the glass's valence edge passes over one filled level for every 20 anions, which in oxides usually puts it 0.2 to 0.7 eV under the highest, and with nitrogen can put it further. Its conduction edge passes over up to as many empty levels that are spread over fewer than ten atoms.", "run_times": ["r²SCAN and HSE06 on the channel's crystal in our DFT code (4 atoms): 11 s on 16 vCPUs (Intel Xeon).", "melt, quench and vibrations of the glass with PET-MAD, 6 runs (101 atoms): 1,680 to 4,231 s each on 4 vCPUs (AMD EPYC).", "r²SCAN relaxation of the glass in our DFT code, 6 runs (101 atoms): 338 to 724 s each on 16 vCPUs (Intel Xeon).", "levels of the glass in our DFT code, once with HSE06 and twice with dielectric-dependent PBE0, 6 runs (101 atoms): 313 to 523 s each on 16 vCPUs (Intel Xeon).", "melt and quench of the insulator on the channel with PET-MAD, 10 runs (278 atoms): 534 to 1,595 s each on 16 vCPUs (AMD EPYC, Intel Xeon).", "r²SCAN relaxation of the stack in our DFT code, 10 runs (368 atoms): 575 to 1,674 s each on 16 vCPUs (Intel Xeon)."]}